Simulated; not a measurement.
{"formula": "YScO3", "space_group": "P6_3cm", "property": "vacancy", "of": {"defect": "O vacancy", "site": ["O", "4b", "1/3", "2/3", 0.2532], "charge": 0}, "method": {"name": "r²SCAN supercell, relaxed in a fixed cell", "program": "dft", "known_error": "In 25 pure metals the vacancy's energy was 0.3 eV from the measured one on average and up to 1.1 eV off, and O's in twelve oxides 0.8 eV and up to 1.9; no alloy or metallic compound was checked, and of magnetic compounds only two oxides, whose O vacancies were 0.3 and 0.9 eV too high."}, "notes": ["It is in a supercell of 90 atoms that repeats every 10.7 Å.", "In the compound the chemical potential of O is at most its element's, and wherever it is lower, the vacancy costs less by as much.", "Only the neutral defect was calculated, though in a crystal with a gap a charged one may cost less.", "An element's sites are numbered in the order in which the structure lists them.", "The remaining notes are on the crystal's structure and ground state.", "The gap in r²SCAN is typically 20 to 30% too narrow, by our tests."], "caution": "The crystal's structure or ground state is in some doubt; see the notes after the results.", "structure": {"cell": {"a": 6.168, "c": 12.178}, "sites": [["Y", "2a", 0, 0, 0], ["Y", "4b", "1/3", "2/3", 0.0382], ["Sc", "6c", 0.3337, 0, 0.2726], ["O", "2a", 0, 0, 0.2979], ["O", "4b", "1/3", "2/3", 0.2532], ["O", "6c", 0.3081, 0, 0.105], ["O", "6c", 0.3588, 0, 0.4392]], "relaxed_in": "r²SCAN", "starting_structure": "a calculated one from the Materials Project"}, "values": {"formation_energy_with_its_atom_put_in_its_element_eV": 6.69, "the_same_with_no_atom_moved_eV": 6.8, "element_as": "O₂ molecules", "change_of_net_moment_muB": 0.0}, "ground_state": {"method": "r²SCAN", "program": "dft", "energy_above_hull_meV_per_atom": 24, "magnetic_order": "none"}, "notes_on_the_results": {"notes": ["Of the sites that DFT relaxed, the cheapest is O2.", "Relaxing moves the nearest atoms: 3 Sc by 0.05 Å outwards.", "The crystal's gap in r²SCAN is 3.68 eV, and the vacancy leaves 2.0 electrons in it, about 2.4 eV above the valence band.", "A learned potential (PET-OMat) gave DFT its first guesses, and looked for other minima only at other sites. Also relaxed: O1, 0.15 eV higher (its largest move is Y's 0.06 Å and its highest filled level lies about 2.4 eV above the valence band); O4, 0.43 eV higher (its largest move is O's 0.05 Å and its highest filled level lies about 3.4 eV above the valence band); O3, 0.49 eV higher (its largest move is O's 0.04 Å and its highest filled level lies about 3.5 eV above the valence band).", "The remaining notes are on the crystal's structure and ground state.", "Another structure of this formula, one from the Materials Project in space group Pnma, lies 9 meV per atom below the crystal."]}, "run_times": {"this_property": ["The learned potential PET-OMat, relaxations of a supercell with a vacancy (89 atoms, 4 defect positions): 51 s on 16 vCPUs (Intel Xeon).", "r²SCAN relaxation in a fixed cell, 5 runs (2×2×2 k-mesh): from 16 s (89 atoms, 6 steps) to 51 s (89 atoms, 8 steps) on 16 vCPUs, summing to 2.9 min.", "r²SCAN single point, 13 runs (89 atoms): from 18 s to 1.7 min (both of those: 2×2×2 k-mesh, spin-polarised) on 16 vCPUs, summing to 11 min.", "r²SCAN single point, 2 runs (30 atoms): 9 s (24 k-points) and 15 s (81 k-points) on 4 vCPUs (AMD EPYC).", "Together these used 4.1 vCPU-hours.", "Its runs, timed or not, include those on the perfect crystal, but not any shared ones behind its element's energy."]}}